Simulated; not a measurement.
{"formula": "Pb2BiAuTe2S3", "space_group": "Pmmn", "property": "orbital make-up of the electronic states", "method": {"name": "r²SCAN+rVV10, with Löwdin's projections of the states", "program": "our DFT code", "known_error": "In our tests on 61 crystals, our DFT code and VASP agreed within 0.05 eV on a centre and 1 point on a share nine times in ten, but another choice of orbitals often changes a share by 10 to 60% of itself, and typically moves a centre by 0.1 eV, or by 0.3 for an early metal's d and 0.7 for a metal's p."}, "notes": ["Our DFT code projects the states on free atoms' orbitals, made orthogonal by Löwdin's method, and our own script averages over energy, so counts and shares are approximate.", "A shell's centre is the mean energy of the middle 80% of its filled states, over all its element's atoms, and its marks are the means around their 10% and 90% points. Its count includes its share of the bonds, so a formally empty shell has one too.", "Densities of states are of both spins, and are converged to about 5%, except beside narrow peaks and in dips. Those at the Fermi level are averaged over about 0.1 eV, so beside a steep edge they take in its tail.", "The rest of the states lies in shells that aren't named, such as most elements' outer s, or in no orbital, as between the atoms. Most metals' empty p shells aren't projected on, so their neighbours' counts and shares take in part of that weight.", "These states are calculated without spin–orbit coupling, which would split Au 5d, Bi 6p, Pb 6p and Te 5p."], "caution": "The crystal's structure or ground state is in some doubt; see the notes after the results.", "structure": {"origin_choice": 2, "cell": {"a": 4.087, "b": 12.363, "c": 9.434}, "sites": [["Pb", "4e", 0.25, 0.5783, 0.1841], ["Bi", "2a", 0.25, 0.25, 0.1401], ["Au", "2b", 0.25, 0.75, 0.5062], ["Te", "4e", 0.25, 0.1093, 0.4888], ["S", "2a", 0.25, 0.25, 0.8635], ["S", "4e", 0.25, 0.5919, 0.8871]], "relaxed_in": "r²SCAN+rVV10", "starting_structure": "a measured one from the Crystallography Open Database"}, "values": {"filled_shells": {"Pb 6s": {"electrons_per_atom": 1.9, "centre_eV": -7.68, "lower_mark_eV": -10.1, "upper_mark_eV": -2.2}, "Pb 6p": {"electrons_per_atom": 1.6, "centre_eV": null, "lower_mark_eV": null, "upper_mark_eV": -2.0}, "Bi 6s": {"electrons_per_atom": 1.9, "centre_eV": -10.93, "lower_mark_eV": -14.4, "upper_mark_eV": -4.4}, "Bi 6p": {"electrons_per_atom": 2.2, "centre_eV": null, "lower_mark_eV": null, "upper_mark_eV": -2.4}, "Au 5d": {"electrons_per_atom": 9.6, "centre_eV": -4.89, "lower_mark_eV": -6.1, "upper_mark_eV": -3.4}, "Te 5s": {"electrons_per_atom": 1.9, "centre_eV": -11.33, "lower_mark_eV": -12.5, "upper_mark_eV": -6.5}, "Te 5p": {"electrons_per_atom": 4.3, "centre_eV": -2.8, "lower_mark_eV": -6.2, "upper_mark_eV": -0.9}, "S 3p": {"electrons_per_atom": 4.7, "centre_eV": -3.02, "lower_mark_eV": -6.1, "upper_mark_eV": -1.5}}, "states_at_the_fermi_level_per_eV_per_atom": 0.071, "mean_states_per_eV_per_atom_in_ranges_from_the_fermi_level": {"−1.5 to 0 eV": 0.38, "−0.3 to 0 eV": 0.072, "0 to 0.3 eV": 0.075, "0 to 1.5 eV": 0.21}, "shares_at_the_fermi_level_percent": {"Te 5p": 71, "Au 5d": 13, "Te 5s": 5, "S 3p": 3, "Pb 6p": 2, "Pb 6s": 1, "the rest": 5}, "states_at_the_fermi_level_per_eV_per_atom_of_its_element": {"Pb 6s": 0.002, "Pb 6p": 0.005, "Bi 6s": 0.001, "Bi 6p": 0.003, "Au 5d": 0.08, "Te 5s": 0.016, "Te 5p": 0.23, "S 3p": 0.007}}, "ground_state": {"method": "r²SCAN+rVV10", "program": "our DFT code", "energy_above_hull_meV_per_atom": 0, "magnetic_order": "none"}, "notes_on_the_results": {"notes": ["Part of Pb 6p lies far down, among the s bands, which pull its lower mark down to −13.1 eV, and can pull its centre too, which comes out at −4.67 eV, so neither is given as a value.", "Part of Bi 6p lies far down, among the s bands, which pull its lower mark down to −12.4 eV, and can pull its centre too, which comes out at −4.92 eV, so neither is given as a value.", "Energies are from the Fermi level, and states are counted down to −12 eV, or −17 for Pb 6s, Pb 6p, Bi 6s, Bi 6p, Te 5s, Te 5p and S 3p. A shell may have gaps between its marks, so its centre is a mean and needn't be a level. Weight in a distant band can pull a mark far out, and the centre too.", "Within 1.5 eV of the Fermi level the density of states, per eV and atom and averaged over about 0.1 eV, is highest (0.96) at −1.30 eV. Within 1.5 eV of the Fermi level it is lowest (0.070) at −0.20 eV.", "The remaining notes are on the crystal's structure and ground state.", "Learned potentials relaxed some other structures of this formula and put them higher, and DFT didn't calculate them, so one may still be lower."]}, "run_times": {"this_property": ["Our DFT code, r²SCAN+rVV10 single point with density of states (18 atoms, 108 k-points, 672-point k-mesh for the density of states): 67 s on 16 vCPUs (AMD EPYC)."]}}